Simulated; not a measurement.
{"formula": "HfPdAl2", "space_group": "P4/mmm", "property": "orbital make-up of the electronic states", "method": {"name": "r²SCAN, with Löwdin's projections of the states", "program": "our DFT code", "known_error": "In our tests on 61 crystals, our DFT code and VASP agreed within 0.05 eV on a centre and 1 point on a share nine times in ten, but another choice of orbitals often changes a share by 10 to 60% of itself, and typically moves a centre by 0.1 eV, or by 0.3 for an early metal's d and 0.7 for a metal's p."}, "notes": ["Our DFT code projects the states on free atoms' orbitals, made orthogonal by Löwdin's method, and our own script averages over energy, so counts and shares are approximate.", "A shell's centre is the mean energy of the middle 80% of its filled states, over all its element's atoms, and its marks are the means around their 10% and 90% points. Its count includes its share of the bonds, so a formally empty shell has one too.", "Energies are from the Fermi level, and states are counted down to −12 eV, or −17 for Hf 5d and Al 3p. A shell may have gaps between its marks, so its centre is a mean and needn't be a level. Weight in a distant band can pull a mark far out, and the centre too.", "Densities of states are of both spins, and are converged to about 5%, except beside narrow peaks and in dips. Those at the Fermi level are averaged over about 0.1 eV, so beside a steep edge they take in its tail.", "The rest of the states lies in shells that aren't named, such as most elements' outer s, or in no orbital, as between the atoms. Most metals' empty p shells aren't projected on, so their neighbours' counts and shares take in part of that weight.", "These states are calculated without spin–orbit coupling, which would split Hf 5d."], "values": {"filled_shells": {"Hf 5d": {"electrons_per_atom": 3.2, "centre_eV": -1.89, "lower_mark_eV": -5.0, "upper_mark_eV": -0.4}, "Pd 4d": {"electrons_per_atom": 9.4, "centre_eV": -4.11, "lower_mark_eV": -6.0, "upper_mark_eV": -2.2}, "Al 3p": {"electrons_per_atom": 2.2, "centre_eV": -3.58, "lower_mark_eV": -7.3, "upper_mark_eV": -0.8}}, "states_at_the_fermi_level_per_eV_per_atom": 0.27, "mean_states_per_eV_per_atom_in_ranges_from_the_fermi_level": {"−1.5 to 0 eV": 0.55, "−0.3 to 0 eV": 0.37, "0 to 0.3 eV": 0.24, "0 to 1.5 eV": 0.31}, "shares_at_the_fermi_level_percent": {"Hf 5d": 48, "Al 3p": 30, "Pd 4d": 11, "the rest": 10}, "states_at_the_fermi_level_per_eV_per_atom_of_its_element": {"Hf 5d": 0.53, "Pd 4d": 0.13, "Al 3p": 0.17}}, "structure": {"cell": {"a": 3.027, "c": 7.112}, "sites": [["Hf", "1a", 0, 0, 0], ["Pd", "1b", 0, 0, 0.5], ["Al", "2h", 0.5, 0.5, 0.2845]], "relaxed_in": "r²SCAN", "starting_structure": "a calculated one from the Alexandria database"}, "ground_state": {"method": "r²SCAN", "program": "our DFT code", "energy_above_hull_meV_per_atom": 53, "magnetic_order": "none"}, "notes_on_the_results": {"notes": ["Within 1.5 eV of the Fermi level the density of states, per eV and atom and averaged over about 0.1 eV, is highest (0.68) at −0.75 eV. Within 1.5 eV of the Fermi level it is lowest (0.18) at +1.35 eV."]}, "run_times": {"this_property": ["Our DFT code, r²SCAN single point with density of states (4 atoms, 720 k-points, 4,356-point k-mesh for the density of states): 22 s on 4 vCPUs (AMD EPYC)."]}}